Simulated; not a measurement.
{"material": "amorphous B₆₆H₂₁C₈N₅ at 2.464 g/cm³", "family": "covalent amorphous films", "design": {"base": "B", "second": "C", "second_percent": 8, "third": "N", "third_percent": 5, "fourth": "H", "fourth_percent": 21, "packing": 104}, "nominal_atomic_percent": {"B": 66.0, "C": 8.0, "H": 21.0, "N": 5.0}, "method": "One cell of this glass, which learned potentials quenched from the melt and DFT then relaxed. One cell's values scatter about the glass's. Springs hindered gas molecules from forming while it was hot, and where there is Si they also hinder any O from bonding to C or H. The density is an input. So fast a quench leaves far more dangling bonds than a real film has, and the composition may really crystallise or unmix. VASP then calculated the cells in r²SCAN+rVV10 at one k-point, without spin. A cell counts as relaxed if no force is over 0.15 eV/Å. A learned potential proposes how the ions follow a strain or a field, and directions in which it slides are pinned. That can leave one cell's modulus a fifth too high. The moduli are Voigt's averages, an upper bound. Neighbours are counted within 0.4 Å of the sum of their covalent radii but not across four-membered rings, and their means are over the atoms other than hydrogen. The mean bond length averages each kind of bond's median, and leaves out bonds to hydrogen. The formation energy is from the elements' crystals and molecules, whose runs had their own cutoff and k-meshes, with no correction. The electrons' responses are plain r²SCAN's. The spectrum is of independent electrons on a finer mesh, with the empty bands raised by HSE06's shift. The index is at 633 nm, from ε∞ in a finite field, with that spectrum's dispersion. A defect's absorption can pull a cell's index below √ε∞.", "check_against_measurements": {"summary": "Against measurements on deposited films, at their measured densities, this method's mean error, and its root-mean-square error in a change, were: Young's modulus 15% high and 31% (9 cases, and 4 with no value); index 31% high and 76% (10 cases, and 7 with no value); dielectric constant κ 4% low and 23% (13 cases, and 1 with no value). Over amorphous materials of all sorts, they were 1% high and 2% for 50 bond lengths, and 1% high and 13% for 53 coordination numbers. The index did no better than predicting no change. No formation energy or thermal conductivity was compared.", "properties": {"Young's modulus": {"bar": "missed, with an error in a change of 31%, against a bar of 22% and 143% for predicting no change", "least_change_taken_as_resolved": "37%"}, "dielectric constant κ": {"bar": "missed, with an error in a change of 23%, against a bar of 15% and 40% for predicting no change", "least_change_taken_as_resolved": "27%"}, "mean bond length": {"bar": "missed, with an error in a change of 2.7% among films, against a bar of 2% and 22% for predicting no change", "least_change_taken_as_resolved": "4%"}, "mean coordination number": {"bar": "missed, with an error in a change of 13% (15% among films), against a bar of 10% and 69% for predicting no change", "least_change_taken_as_resolved": "17%"}}, "failed": {"refractive index": "an error in a change of 76%, against a bar of 3.5% and 18% for predicting no change"}}, "atoms_in_the_cell": {"B": 78, "C": 10, "H": 25, "N": 5}, "density_g_per_cm3": 2.464, "youngs_modulus_gpa": 366.452, "mean_coordination": 5.602, "mean_bond_length_angstrom": 1.718, "formation_energy_ev_per_atom": 0.188, "pressure_gpa": 18.762, "bulk_modulus_gpa": 233.046, "shear_modulus_gpa": 148.011, "failures": [], "structure_from_the_learned_potential": {"cubic_cell_side_angstrom": 8.935, "positions_angstrom": {"B": [[4.126, 5.508, 7.125], [6.145, 2.706, 4.858], [4.186, 4.322, 2.852], [0.297, 8.554, 5.087], [2.069, 8.131, 4.598], [1.26, 4.382, 3.653], [4.1, 0.289, 7.69], [6.244, 7.546, 8.839], [2.607, 5.788, 6.448], [6.518, 1.322, 7.571], [1.11, 1.478, 2.954], [4.855, 3.668, 5.478], [7.852, 4.552, 8.349], [0.814, 2.452, 7.477], [3.225, 4.002, 6.349], [5.893, 0.946, 1.447], [6.5, 0.242, 0.108], [5.301, 6.748, 6.568], [0.298, 7.228, 8.274], [2.292, 0.437, 7.039], [7.854, 4.644, 5.058], [4.37, 7.461, 7.843], [2.387, 0.204, 3.244], [2.716, 6.598, 4.132], [8.879, 5.689, 7.611], [1.584, 3.525, 6.498], [4.556, 2.457, 0.715], [7.486, 3.148, 5.851], [8.173, 7.241, 5.236], [0.539, 4.037, 5.157], [6.032, 1.003, 4.853], [1.32, 4.761, 0.799], [2.925, 8.113, 8.259], [7.275, 6.76, 3.815], [8.524, 8.287, 2.05], [5.527, 4.412, 4.046], [4.044, 1.103, 3.308], [5.745, 3.795, 0.68], [1.328, 3.625, 2.043], [1.698, 7.401, 7.252], [8.304, 2.199, 1.135], [2.813, 6.734, 2.227], [7.933, 1.088, 8.742], [8.534, 5.794, 6.001], [8.447, 2.957, 8.501], [4.087, 5.986, 3.31], [8.913, 1.294, 4.363], [5.545, 5.014, 6.291], [1.221, 6.336, 1.507], [0.231, 2.384, 5.817], [1.097, 5.12, 6.484], [7.05, 5.01, 0.823], [7.955, 7.052, 7.038], [7.357, 1.869, 4.069], [2.881, 4.099, 1.371], [5.159, 1.191, 8.594], [6.845, 3.382, 3.324], [0.717, 4.249, 8.228], [2.995, 6.442, 8.099], [1.243, 6.198, 3.297], [0.397, 5.029, 2.287], [7.173, 4.693, 6.601], [2.638, 1.934, 3.678], [4.029, 5.496, 1.637], [5.471, 2.905, 8.098], [7.735, 4.773, 2.463], [2.028, 1.84, 0.511], [0.659, 8.882, 3.439], [2.71, 3.527, 3.078], [1.208, 2.493, 4.416], [7.113, 3.406, 1.647], [2.729, 8.731, 0.801], [2.643, 5.775, 0.696], [7.077, 3.268, 7.546], [5.393, 3.158, 2.276], [0.009, 7.328, 3.683], [8.107, 2.055, 7.119], [7.552, 0.631, 1.454]], "C": [[4.642, 3.862, 7.063], [1.526, 8.377, 6.024], [6.383, 6.434, 1.007], [0.409, 7.536, 0.906], [4.873, 1.697, 2.176], [5.327, 5.377, 0.72], [6.465, 0.494, 6.248], [3.173, 8.267, 2.15], [6.977, 5.1, 3.831], [3.138, 2.933, 0.414]], "H": [[4.264, 8.264, 2.146], [8.657, 0.244, 8.406], [4.998, 5.474, 8.63], [6.522, 7.525, 3.323], [1.214, 8.375, 0.856], [6.927, 7.305, 5.031], [3.599, 3.847, 5.076], [4.143, 0.396, 5.25], [3.047, 6.323, 5.396], [5.811, 8.609, 6.457], [6.821, 0.695, 3.786], [0.807, 0.706, 8.326], [7.458, 0.095, 6.125], [6.608, 5.957, 7.829], [5.185, 7.23, 5.505], [6.276, 6.815, 1.995], [3.759, 1.95, 6.499], [3.109, 3.33, 8.352], [2.561, 4.501, 3.888], [2.679, 0.985, 1.09], [8.496, 8.08, 7.509], [5.013, 6.691, 3.459], [4.934, 7.493, 0.012], [4.904, 8.299, 4.136], [2.397, 1.956, 4.931]], "N": [[0.868, 2.22, 1.652], [4.767, 0.352, 4.35], [1.565, 1.345, 8.063], [3.575, 0.961, 6.527], [6.556, 6.92, 7.485]]}}, "structure_relaxed_by_dft": {"cubic_cell_side_angstrom": 8.935, "positions_angstrom": {"B": [[4.129, 5.57, 7.101], [6.011, 2.63, 4.957], [4.249, 4.244, 2.818], [0.246, 8.56, 5.13], [1.995, 8.077, 4.574], [1.325, 4.456, 3.644], [4.109, 0.287, 7.643], [6.255, 7.539, 8.823], [2.616, 5.82, 6.458], [6.546, 1.312, 7.534], [1.102, 1.485, 2.958], [4.815, 3.675, 5.476], [7.868, 4.595, 8.337], [0.785, 2.456, 7.479], [3.175, 4.017, 6.339], [5.717, 0.936, 1.273], [6.511, 0.219, 0.093], [5.339, 6.788, 6.561], [0.314, 7.25, 8.243], [2.284, 0.411, 7.017], [7.854, 4.517, 5.083], [4.374, 7.43, 7.819], [2.367, 0.196, 3.241], [2.794, 6.576, 4.103], [8.927, 5.682, 7.579], [1.576, 3.444, 6.409], [4.579, 2.442, 0.686], [7.365, 3.063, 5.912], [8.196, 7.199, 5.258], [0.589, 4.162, 5.136], [6.002, 0.942, 4.815], [1.331, 4.758, 0.793], [2.929, 8.113, 8.252], [7.315, 6.747, 3.821], [8.519, 8.291, 2.067], [5.384, 4.799, 4.223], [4.045, 1.124, 3.319], [5.783, 3.797, 0.657], [1.362, 3.63, 2.052], [1.701, 7.418, 7.24], [8.289, 2.186, 1.177], [2.851, 6.699, 2.254], [7.92, 1.127, 8.718], [8.604, 5.704, 5.933], [8.433, 2.992, 8.531], [4.208, 5.924, 3.303], [8.893, 1.401, 4.326], [5.52, 5.035, 6.223], [1.244, 6.34, 1.499], [0.116, 2.364, 5.809], [1.169, 5.086, 6.487], [7.083, 5.029, 0.824], [7.997, 7.066, 7.01], [7.289, 1.986, 4.208], [2.882, 4.087, 1.346], [5.161, 1.197, 8.531], [6.789, 3.541, 3.374], [0.679, 4.265, 8.266], [3.006, 6.449, 8.108], [1.282, 6.245, 3.279], [0.414, 5.043, 2.279], [7.138, 4.656, 6.585], [2.621, 1.886, 3.713], [4.083, 5.431, 1.604], [5.41, 2.918, 8.096], [7.72, 4.86, 2.46], [2.023, 1.825, 0.507], [0.598, 8.913, 3.47], [2.762, 3.505, 3.081], [1.257, 2.526, 4.525], [7.117, 3.415, 1.709], [2.705, 8.695, 0.802], [2.686, 5.777, 0.695], [7.024, 3.291, 7.622], [5.422, 3.14, 2.241], [0.019, 7.325, 3.68], [8.088, 2.061, 7.189], [7.557, 0.625, 1.419]], "C": [[4.592, 3.906, 7.058], [1.504, 8.382, 6.008], [6.4, 6.44, 1.03], [0.429, 7.551, 0.897], [4.913, 1.695, 2.206], [5.377, 5.375, 0.678], [6.391, 0.472, 6.241], [3.175, 8.248, 2.152], [6.946, 5.103, 3.879], [3.142, 2.896, 0.407]], "H": [[4.268, 8.272, 2.16], [8.666, 0.258, 8.549], [5.113, 5.507, 8.582], [6.512, 7.496, 3.354], [1.236, 8.42, 0.851], [6.955, 7.223, 5.025], [3.558, 3.767, 5.084], [4.135, 0.332, 5.202], [3.094, 6.404, 5.363], [5.673, 8.644, 6.46], [6.892, 0.619, 3.962], [0.813, 0.682, 8.335], [7.35, 8.917, 6.142], [6.651, 5.964, 7.808], [5.282, 7.233, 5.47], [6.204, 6.821, 2.006], [3.732, 1.96, 6.55], [3.085, 3.257, 8.328], [2.648, 4.47, 3.897], [2.723, 0.974, 1.088], [8.536, 8.099, 7.536], [5.088, 6.715, 3.292], [4.934, 7.467, 0.004], [4.894, 8.24, 4.042], [2.384, 1.871, 4.978]], "N": [[0.879, 2.217, 1.654], [4.747, 0.278, 4.307], [1.554, 1.336, 8.066], [3.57, 0.966, 6.494], [6.597, 6.931, 7.48]]}}, "run_times": ["melt and quenches on learned NEPs in LAMMPS, and an anneal on PET-MAD-S 1.6, 6 runs (115 to 120 atoms): 7,646 to 8,098 s each on 4 vCPUs (AMD EPYC).", "r²SCAN+rVV10 relaxation in VASP, 6 runs (115 to 120 atoms): 381 to 2,119 s each on 16 vCPUs (AMD EPYC, Intel Xeon).", "r²SCAN response to a field in VASP, 3 runs (115 to 120 atoms): 812 to 1,172 s each on 16 vCPUs (AMD EPYC).", "r²SCAN+rVV10 force constants in VASP, with no result: 326 s on 16 vCPUs (AMD EPYC).", "r²SCAN+rVV10 elastic constants in VASP, 6 runs (115 to 120 atoms): 692 to 1,426 s each on 16 vCPUs (AMD EPYC, Intel Xeon).", "HSE06 levels in VASP, 4 runs (115 to 120 atoms): 47 to 66 s each on 16 vCPUs (AMD EPYC, Intel Xeon).", "r²SCAN optical spectrum in VASP, 4 runs (115 to 120 atoms): 139 to 281 s each on 16 vCPUs (AMD EPYC, Intel Xeon).", "r²SCAN+rVV10 force constants in VASP, 2 runs (117 to 120 atoms): 461 to 681 s each on 16 vCPUs (AMD EPYC).", "r²SCAN response to a field in VASP, with no result: 2,628 s on 16 vCPUs (AMD EPYC)."]}